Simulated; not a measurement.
{"formula": "In2S3", "space_group": "I4_1/amd", "property": "point defect", "of": {"defect": "interstitial In"}, "method": {"name": "DD-RSH-CAM supercell at one k-point, with the atoms held where r²SCAN left them after a search in PBEsol, and corrected for its size", "program": "VASP 6.6.1, with our DFT code for the band gap and the permittivities, and pydefect 0.10.1 for the correction", "known_error": "This sort of defect wasn't checked systematically, but donors' levels deeper than 0.1 eV were 0.4 eV from measured ones on average, and anion vacancies' 0.2 eV."}, "notes": ["Charges from +3 to +1 were calculated, in a supercell of 80 atoms whose images lie 10.9 Å apart. There, at one mean-value k-point, away from Γ, VASP relaxed ten defect structures with PBEsol, and then, with r²SCAN, the best at each charge that the defect held. A relaxation stops, often at its first step in the second functional, once it is predicted to gain under 4 meV more in the first or 8 meV in the second, and that gain is counted. One that runs out of steps may have up to 50 meV left. The size correction (after Kumagai and Oba) uses a static permittivity of 12.2 to 12.8 by axis.", "VASP then ran DD-RSH-CAM on four of the defect's structures and on the perfect cell, with the atoms held. Those are the states that were stable in r²SCAN or might become so, and the hybrid hasn't tested any other charge. The valence-band top is the perfect cell's highest level, moved by r²SCAN's step from its k-point to the true top, and the gap of 2.3 eV is DD-RSH-CAM's by our DFT code. DD-RSH-CAM's share of exact exchange falls from 100% at short range to 16% at long range, which is the inverse of the crystal's electronic permittivity, and is half way between at 0.4 Å.", "Only its likeliest places were calculated, so a lower one may have been missed. Only the nearest neighbours are listed, so longer bonds may be left out.", "A shallow level's depth isn't the hybrid's own, since the model takes its mass and permittivity from the study in r²SCAN.", "The remaining notes are on the crystal's structure and ground state.", "The gap in r²SCAN is typically 20 to 30% too narrow, by our tests."], "caution": "Some of these results are doubtful; see the notes after them.", "values": {"host_band_gap_eV": 2.25, "stable_charges": [3, 2, 1, 0], "further_charges_may_be_stable": true, "transition_levels": [{"charges": "+3/+2", "above_valence_band_eV": 2.1, "below_conduction_band_eV": 0.15, "kind": "shallow donor"}, {"charges": "+2/+1", "above_valence_band_eV": null, "below_conduction_band_eV": null}, {"charges": "+1/0", "above_valence_band_eV": null, "below_conduction_band_eV": null}]}, "structure": {"origin_choice": 2, "cell": {"a": 7.678, "c": 32.653}, "sites": [["In", "8c", 0, 0, 0], ["In", "8e", 0, 0.25, 0.2045], ["In", "16h", 0, 0.018, 0.6679], ["S", "16h", 0, 0.0066, 0.7493], ["S", "16h", 0, 0.0118, 0.0778], ["S", "16h", 0, 0.0217, 0.4129]], "relaxed_in": "r²SCAN", "starting_structure": "a measured one from the Crystallography Open Database"}, "ground_state": {"method": "r²SCAN", "program": "our DFT code", "energy_above_hull_meV_per_atom": 0, "magnetic_order": "none"}, "notes_on_the_results": {"notes": ["A carrier that is widely spread in r²SCAN isn't shown to be localised in the hybrid. In so small a cell its exchange with itself and the size correction then make its level too deep, so that isn't settled.", "As the Fermi level rises through the gap, the defect's charge goes from +3 to +2, then +1, then 0. (+3/+2) is shallow: no deeper state of its electron was found, and a hydrogen-like model with a calculated band mass of 0.2 free-electron masses binds it by roughly 0.15 eV. (+2/+1) isn't settled, and came out 2.12 eV above the valence-band top and 0.13 eV below the conduction-band bottom. (+1/0) is shallow: no supercell had that charge, and a hydrogen-like model with a calculated band mass of 0.2 free-electron masses binds it by roughly 0.017 eV. No negative state was found to be stable in the gap.", "Counting from the valence-band top, the study from r²SCAN's energies, in HSE06's gap of 1.9 eV, has (+3/+2) shallow, about 0.15 eV from the conduction-band bottom by a hydrogen-like model; (+2/+1) shallow, about 0.069 eV from the conduction-band bottom by a hydrogen-like model; (+1/0) shallow, about 0.017 eV from the conduction-band bottom by a hydrogen-like model.", "At a charge of +3, it has 4 S at 2.49 Å. At a charge of +1, it has 3 S at 2.61 Å and 1 In at 3.06 Å.", "No run was made at a charge of 0, so a deeper state there isn't ruled out. No run was made at a negative charge, since the search stops where PBEsol shows no level of the defect's own for more electrons, so such a state isn't ruled out.", "These further numbers aren't settled. Another state at a charge of +2 isn't counted, since some of the charge is in a band. If it is counted, then by DD-RSH-CAM's own states, at +3, +2 and +1, (+3/+2) lies 0.00 eV inside the conduction band. The energy of so spread an electron depends on the cell. At its one k-point, the perfect crystal's lowest empty level lies 0.72 eV above the conduction-band bottom, and the electron gains up to 0.23 eV by exchange with itself."]}, "run_times": {"this_property": ["Our DFT code, r²SCAN DFPT permittivity and Born charges with their ground state (40 atoms, 25 k-points, further k-points of its own for the field's response): 1.7 min on 16 vCPUs (AMD EPYC).", "Our DFT code, RPA@r²SCAN dielectric matrix at one q-point with its ground state (40 atoms, 1 k-point, 4,015 empty bands, 100 eV screening cutoff): 2.7 min on 16 vCPUs (AMD EPYC).", "Our DFT code, DD-RSH-CAM single point (40 atoms, 9 k-points): 97 s on 32 vCPUs (Intel Xeon).", "Our DFT code, DD-RSH-CAM's screened stand-in single point with band energies (40 atoms, 9 k-points, bands at 1 k-point): 1.9 min on 32 vCPUs (AMD EPYC).", "Our DFT code, r²SCAN single point (40 atoms, 9 k-points): 25 s on 4 vCPUs (Intel Xeon Platinum 8259CL).", "Our DFT code, HSE06 single point with band energies (40 atoms, 9 k-points, bands at 1 k-point): 75 s on 32 vCPUs (AMD EPYC).", "Our DFT code, r²SCAN single point with band energies (40 atoms, 25 k-points, bands at 4 k-points): 55 s on 4 vCPUs (Intel Xeon Platinum 8259CL).", "Our DFT code, r²SCAN DFPT Γ-point phonons, permittivity and Born charges with their ground state (40 atoms, 25 k-points, further k-points of its own for the field's response): 10 s on one H100 GPU.", "pydefect, finite-size charge corrections, 19 runs: 1 to 4 s each on 4 vCPUs (AMD EPYC), summing to 48 s.", "Its runs, timed or not, include those on the perfect crystal, and the semilocal search for the defect's structures."]}}